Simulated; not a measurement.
{"formula": "Er3NiAl3Ge2", "space_group": "P-62m", "property": "shifts of the vibrations at Γ with pressure", "method": {"name": "harmonic modes at Γ, from force constants by perturbation theory in r²SCAN, in cells with 2% less and more volume, with the shape and atoms relaxed", "program": "Our DFT code, with our own scripts for the modes and their slopes", "known_error": "In our only test on a metal, Sb, the slope was nearly twice the measured one, while in 14 insulators without moments, half of 62 measured slopes, all under 10 cm⁻¹ per GPa, were met within 0.4."}, "notes": ["A Grüneisen parameter is −d ln ν/d ln V, and a slope is that times the frequency over the bulk modulus, both at zero pressure and 0 K.", "In our tests, two codes' Grüneisen parameters differed by up to 0.15 for lines above 170 cm⁻¹, and mostly by up to 0.4 for those from 90 to 150, and none under 90 was compared. For a line near 90 cm⁻¹ that pressure softens fast, they were −5.9 and −4.4.", "In our tests on 20 non-magnetic metals in r²SCAN, 1.5 times the k-points along each axis changed the highest line's Grüneisen parameter by 3% or less in 18, and by 10 and 14% in the other two.", "The k-points can move a metal's low modes far: in our tests a denser mesh raised one by half in one metal, and made a large imaginary one real in another.", "Our tests of these vibrations against measurement had no crystal with a partly filled 4f shell in the core.", "The remaining notes are on the crystal's structure and ground state.", "Er is calculated as trivalent, with its 4f electrons held in the core, so their moment and levels are left out. Its PAW file is pslibrary's, regenerated with an added f projector that was set by agreement with VASP."], "caution": "Some of these results are doubtful; see the notes after them.", "values": {"highest_mode_slope_cm-1_per_GPa": 5.0, "highest_mode_gruneisen_parameter": 1.41, "least_gruneisen_parameter_of_modes_from_50_cm-1": 1.3, "modes": [{"frequency_cm-1": 101, "symmetry": "E′", "allowed_in": "Raman and infrared", "gruneisen_parameter": 1.6, "slope_cm-1_per_GPa": 1.6, "kinetic_energy_and_motion": "Er 77%"}, {"frequency_cm-1": 104, "symmetry": "A1′", "allowed_in": "Raman", "gruneisen_parameter": 1.5, "slope_cm-1_per_GPa": 1.6, "kinetic_energy_and_motion": "Er 100%"}, {"frequency_cm-1": 122, "symmetry": "E″", "allowed_in": "Raman", "gruneisen_parameter": 1.8, "slope_cm-1_per_GPa": 2.2, "kinetic_energy_and_motion": "Er 100%"}, {"frequency_cm-1": 132, "symmetry": "A2′", "allowed_in": "neither Raman nor infrared", "gruneisen_parameter": 1.6, "slope_cm-1_per_GPa": 2.2, "kinetic_energy_and_motion": "Er 93%"}, {"frequency_cm-1": 147, "symmetry": "E′", "allowed_in": "Raman and infrared", "gruneisen_parameter": 1.6, "slope_cm-1_per_GPa": 2.4, "kinetic_energy_and_motion": "Ni 56%, Er 19%, Ge 18%"}, {"frequency_cm-1": 153, "symmetry": "A2″", "allowed_in": "infrared", "gruneisen_parameter": 1.3, "slope_cm-1_per_GPa": 2.1, "kinetic_energy_and_motion": "Ni 70%"}, {"frequency_cm-1": 163, "symmetry": "E′", "allowed_in": "Raman and infrared", "gruneisen_parameter": 1.6, "slope_cm-1_per_GPa": 2.7, "kinetic_energy_and_motion": "Ge 71%, Er 21%"}, {"frequency_cm-1": 172, "symmetry": "E′", "allowed_in": "Raman and infrared", "gruneisen_parameter": 1.73, "slope_cm-1_per_GPa": 3.0, "kinetic_energy_and_motion": "Ge 65%, Ni 18%"}, {"frequency_cm-1": 187, "symmetry": "A1″", "allowed_in": "neither Raman nor infrared", "gruneisen_parameter": 1.46, "slope_cm-1_per_GPa": 2.8, "kinetic_energy_and_motion": "Ge 100%"}, {"frequency_cm-1": 205, "symmetry": "A2″", "allowed_in": "infrared", "gruneisen_parameter": 1.56, "slope_cm-1_per_GPa": 3.3, "kinetic_energy_and_motion": "Ge 75%, Er 23%"}, {"frequency_cm-1": 229, "symmetry": "E′", "allowed_in": "Raman and infrared", "gruneisen_parameter": 2.24, "slope_cm-1_per_GPa": 5.2, "kinetic_energy_and_motion": "Al 80%; stretches Al–Ge"}, {"frequency_cm-1": 237, "symmetry": "E″", "allowed_in": "Raman", "gruneisen_parameter": 1.48, "slope_cm-1_per_GPa": 3.6, "kinetic_energy_and_motion": "Al 100%"}, {"frequency_cm-1": 253, "symmetry": "A2′", "allowed_in": "neither Raman nor infrared", "gruneisen_parameter": 1.45, "slope_cm-1_per_GPa": 3.7, "kinetic_energy_and_motion": "Al 93%; stretches Al–Ge"}, {"frequency_cm-1": 259, "symmetry": "A2″", "allowed_in": "infrared", "gruneisen_parameter": 1.65, "slope_cm-1_per_GPa": 4.3, "kinetic_energy_and_motion": "Al 75%, Ni 21%"}, {"frequency_cm-1": 266, "symmetry": "E′", "allowed_in": "Raman and infrared", "gruneisen_parameter": 1.98, "slope_cm-1_per_GPa": 5.4, "kinetic_energy_and_motion": "Al 90%; stretches Al–Ge"}, {"frequency_cm-1": 349, "symmetry": "A1′", "allowed_in": "Raman", "gruneisen_parameter": 1.41, "slope_cm-1_per_GPa": 5.0, "kinetic_energy_and_motion": "Al 100%; stretches Al–Ge"}], "bulk_modulus_GPa": 98, "percent_change_of_axes_for_1_percent_of_volume": {"a": 0.37, "c": 0.27}}, "structure": {"cell": {"a": 6.851, "c": 4.128}, "sites": [["Er", "3f", 0.4034, 0, 0], ["Ni", "1a", 0, 0, 0], ["Al", "3g", 0.7718, 0, 0.5], ["Ge", "2d", "1/3", "2/3", 0.5]], "relaxed_in": "r²SCAN", "starting_structure": "a measured one from the Crystallography Open Database"}, "ground_state": {"method": "r²SCAN", "program": "our DFT code", "energy_above_hull_meV_per_atom": 0, "magnetic_order_without_4f_moments": "none"}, "notes_on_the_results": {"notes": ["If it's really a metal, free electrons largely hide the infrared lines.", "A separate calculation of its harmonic spectrum, by frozen waves, found no imaginary mode at its own wavevectors."]}, "run_times": {"this_property": ["Our DFT code, r²SCAN relaxation in a fixed cell, 5 runs (9 atoms, 768 k-points): from 12 s to 30 s (both of those: 3 steps) on 16 vCPUs, summing to 98 s.", "Our DFT code, r²SCAN DFPT Γ-point phonons with their ground state, 3 runs (9 atoms, 768 k-points): 4.8 to 7.7 min each on 16 vCPUs (AMD EPYC), summing to 19 min.", "Together these used 5.5 vCPU-hours."]}}